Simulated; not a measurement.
{"formula": "CaSe", "space_group": "Fm-3m", "property": "self-trapping of a carrier as a small polaron", "of": {"carrier": "electron"}, "method": {"name": "r²SCAN+rVV10 supercell at one k-point, searched from several distortions in PBEsol, with the carrier's self-interaction avoided by taking its energy from an orbital of the distorted, neutral cell and its forces from a run with a twentieth of it", "program": "VASP 6.6.1, with our DFT code for the permittivities", "known_error": "In 34 cases in oxides and halides, of which only three were free holes, it agreed with measurement on whether a carrier traps itself."}, "notes": ["A starting distortion around a single atom was calculated for Ca, and for no other element.", "The remaining notes are on the crystal's structure and ground state.", "The gap in r²SCAN+rVV10 is typically 20 to 30% too narrow, by our tests."], "structure": {"cell": {"a": 5.908}, "sites": [["Ca", "4a", 0, 0, 0], ["Se", "4b", 0.5, 0.5, 0.5]], "relaxed_in": "r²SCAN+rVV10", "starting_structure": "a measured one from the Crystallography Open Database"}, "values": {"trapping_energy_eV": 0.0}, "ground_state": {"method": "r²SCAN+rVV10", "program": "our DFT code", "energy_above_hull_meV_per_atom": 0, "magnetic_order": "none"}, "notes_on_the_results": {"notes": ["The supercell has 54 atoms, and its images lie 12.5 Å apart. In that cell, at one mean-value k-point, away from Γ, VASP relaxed two starting distortions with PBEsol, in which none bound the electron, and then the likeliest of them with r²SCAN+rVV10. In r²SCAN+rVV10, at that k-point, the undistorted cell's lowest empty orbital is 86% on Ca and 14% on Se, counting only what lies within spheres about the atoms, which would miss much of it if it is s-like.", "No self-trapped electron was found. From the likeliest starting structure it spread too far to count as localised in both functionals, even when the forces that it exerts on the atoms were artificially increased. So the trapping energy is given as 0. A large polaron, wider than the cell, isn't ruled out."]}, "run_times": {"this_property": ["Our DFT code, r²SCAN single point, 2 runs (2 atoms): 4 s (6×6×6 k-mesh) and 4 s (9×9×9 k-mesh) on 4 vCPUs (AMD EPYC).", "Our DFT code, r²SCAN single point with band energies, 2 runs (2 atoms, 6×6×6 k-mesh): 4 s (bands at 46 k-points) and 4 s (bands at 6 k-points) on 4 vCPUs (AMD EPYC).", "Our DFT code, r²SCAN DFPT Γ-point phonons, permittivity and Born charges with their ground state (2 atoms, 6×6×6 k-mesh, further k-points of its own for the field's response): 11 s on 4 vCPUs (AMD EPYC)."]}}